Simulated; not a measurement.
{"formula": "CeSn3", "space_group": "Pm-3m", "property": "relaxed structure and ground state", "method": {"name": "LAK", "program": "VASP 6.6.1", "in_general": "The crystal is relaxed with density functional theory in VASP, a plane-wave PAW code, using LAK, a meta-GGA functional, with spin. DFT starts from a learned potential's guess (PET-MAD or PET-OMat) where that lies near the starting structure, and from the starting structure too where the guess goes far. A few collinear magnetic orders are tried wherever a moment survives, and the relaxation keeps the starting symmetry unless such an order lowers it. All this is at 0 K, for perfectly ordered crystals, without zero-point energy, spin–orbit coupling, a Hubbard U or long-range dispersion forces. VASP gives the energies, forces and stresses, and our own optimiser moves the atoms and the cell, with the stress corrected for the finite cutoff."}, "notes": ["Ce's 4f electrons are in the valence. Functionals often place such levels poorly, and we haven't tested LAK on them."], "caution": "Some of these results are doubtful; see the notes after them.", "structure": {"cell": {"a": 4.833}, "sites": [["Ce", "1a", 0, 0, 0], ["Sn", "3c", 0, 0.5, 0.5]], "relaxed_in": "LAK", "starting_structure": "a measured one from the Crystallography Open Database", "before_relaxation": {"space_group": "Pm-3m", "cell": {"a": 4.711}, "sites": [["Ce", "1a", 0, 0, 0], ["Sn", "3c", 0, 0.5, 0.5]]}}, "values": {"volume_Å3_per_atom": 28.22, "density_g_per_cm3": 7.3, "formation_energy_eV_per_atom": -0.391, "band_gap_eV": 0.0, "magnetic_order": "antiferromagnetic", "net_spin_moment_μB_per_formula_unit": 0.0, "largest_atomic_spin_moment_μB": 1.1}, "measured": ["Measured at an unlisted temperature: a = 4.711 Å (Wyckoff, The Structure of Crystals, supplement to the second edition, 1935; COD 5910151). Cells that old were often given in kX units, and so may be 0.2% too short. The relaxed volume is 8.0% larger."], "notes_on_the_results": {"notes": ["Relaxed CeSn₃: space group Pm-3m, 4 atoms in the primitive cell, 28.22 Å³ per atom, 7.30 g/cm³", "Neighbours: Ce has 12 Sn at 3.42 Å [cuboctahedron]. Sn has 4 Ce at 3.42 Å and 8 Sn at 3.42 Å [cuboctahedron].", "Formation energy: −0.391 eV per atom, from fcc Ce (space group Fm-3m, antiferromagnetic in LAK) and grey Sn (space group Fd-3m).", "Magnetism: undecided, since the lowest states are too close to rank with confidence. One has a net moment of 1.2 μB per formula unit, and the results here are for another, which is antiferromagnetic, with no net moment. Spins are opposed in 1/3 of the Ce–Ce pairs at 4.83 Å and in 2/3 at 6.83 Å. The spins form alternating (100) layers, 4.8 Å apart. The moments within atomic spheres, whose radii are about 0.4 of each atom's shortest bond and so grow with it, are Ce ±1.10 μB.", "This is the lowest state found from five collinear starts. On the structure to which parallel spins first relaxed, rougher runs with fewer k-points give the states these energies in meV per Ce, by the share of Ce–Ce pairs that are opposed: this order (1/3 at 4.82 Å), −28; all at 4.82 Å, −14.4; parallel, 0; 2/3 at 4.82 Å, +15.0. With each relaxed and with the full k-points, this state lies 2.6 meV per Ce below parallel spins. The list leaves out the state without moments, which lies at +246.", "Parallel spins gain 51 meV per Ce by a distortion that changes the crystal's symmetry, to which an opposed order led, and the comparison allows for that. Much of that gain may come from another filling of the f orbitals, and not from the atoms' moves.", "This order strains the crystal by up to 0.8%, which is averaged out in the structure above.", "The list is from before parallel spins gained 51 meV per Ce, so its differences hold much of that gain, and aren't couplings of the spins.", "Band gap (LAK): none, so it is a metal. The density of states at the Fermi level, averaged over about 0.1 eV, is 1.01 per eV per atom."]}, "run_times": {"this_calculation": ["VASP, LAK single point, 7 runs (light settings): from 40 s (4 atoms, 54 k-points, spin-polarised) to 10 min (8 atoms, 128 k-points, spin-polarised) on 4 vCPUs, summing to 30 min.", "VASP, LAK single point, 2 runs (8 atoms, 192 k-points, spin-polarised): 4.3 to 7.9 min each on 16 vCPUs (AMD EPYC).", "The learned potential PET-OMat, finite-difference Hessian to precondition DFT's relaxation, 5 runs: from 7 s (4 atoms) to 11 s (8 atoms) on 4 vCPUs (AMD EPYC), summing to 43 s.", "VASP, LAK relaxation (4 atoms, 256 k-points, spin-polarised, 4 steps): 4.2 min on 4 vCPUs (AMD EPYC).", "VASP, LAK relaxation, 4 runs (spin-polarised): from 5.7 min (4 atoms, 11×11×11 k-mesh, 3 steps) to 13 min (8 atoms, 100 k-points, 4 steps) on 16 vCPUs (AMD EPYC), summing to 36 min.", "VASP, LAK single point with band energies (8 atoms, 192 k-points, bands at 78 k-points, spin-polarised): 8.3 min on 16 vCPUs (AMD EPYC).", "Together these used 17 vCPU-hours."]}}